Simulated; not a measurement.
{"material": "amorphous HfSiO₄", "defect": "interstitial Cu", "method": "These results are calculated by density functional theory, in the hybrid HSE06 unless a key names another functional. The film is modelled by 6 periodic cells, with no surface, which were chosen from 8 for a low energy, a wide gap and few dangling bonds. First the learned potential PET-MAD-S 1.6 quenched them from the melt at about 70 K/ps, with springs to keep hot anions from pairing. r²SCAN then aged each by keeping whichever of over 100 local disturbances lowered it, and r²SCAN+rVV10 relaxed it to zero stress. Plain r²SCAN then relaxed its atoms once more. Each site is a random hollow of a cell. The film only relaxes about the defect, and isn't melted or annealed with it, so an impurity that was there during growth may be bonded otherwise. The search can move the defect by a bond or more, and to another place at each charge. Our plane-wave PAW DFT code relaxed each charge at fixed volume and spin, first in r²SCAN (500 eV) from distorted starts and from the neighbouring charges' structures, and then in HSE06 (450 eV) from the best of those, at Γ. Spin–orbit coupling and zero-point motion are left out. Charged cells have Kumagai and Oba's correction, and vertical levels that of Gake et al., both in our own code, with the film's dielectric constants from perturbation theory in r²SCAN, at Γ in one to three of its cells.", "known_error": "In our tests, mostly on vacancies, H and main-group guests in oxides and nitrides, a site's thermodynamic level in HSE06 moved by 0.05 eV in VASP at the same structures (root mean square), by 0.2 in a cell four times as large, and by 0.2 with 60% more starts, which moved a mean of six sites by 0.1. Most hardly moved, and a few by 1 eV or more. Those starts moved HSE06's vertical levels by 0.4 eV, and formation energies in both HSE06 and r²SCAN by 0.2, apart from two sites in Si₃N₄. Where we compared them, HSE06's gaps of such cells lay from about 1.5 eV under measured ones (SiO₂ and AlN) to about 1 over (Nb₂O₅), so whether a level near an edge is in a real film's gap isn't settled.", "check_against_measurements": "In HSE06, eleven vertical levels in amorphous oxides were 0.9 eV from measured absorption, photoemission and detrapping energies (root mean square), which misses our bar of 0.6, though an absorption also has the attraction that these leave out. The error in a change was 1.2 eV, against 2.1 for predicting none. HSE06's thermodynamic levels in two silicate glasses failed against redox potentials in melts: under 80% of pairs were in order, and changes were worse than predicting none. A melt compensates each charge and these cells don't, and the errors follow the defect's charge, by about 1 eV for each unit.", "definitions": "A level is the Fermi level at which two relaxed charges are equal in energy, whatever barrier lies between them. A vertical level keeps the atoms of its first charge, and has no attraction between electron and hole. Each method's edges are its own highest filled and lowest empty levels of the same cell with nothing added. They can be tail states, and they and the film's own traps can lie on the miscoordinated atoms that a fast quench leaves. U is the level at which a charge gains an electron less that at which it loses one. It is given only at sites where every carrier is on or beside the defect, and the spin on the Cu changes in both steps with no bond between anions made or broken, so its mean needn't be the difference of the mean levels. A carrier counts as spread if under about half of it lies in a sphere of 15 atoms' volume. So small a cell can't hold a shallow, hydrogen-like state. A state with no unpaired electron is spin-restricted. Each method has its own state of each charge, which is the lowest that it found, except that one with a spread carrier has to be 0.7 eV lower to count, and one with a carrier trapped elsewhere 0.5 eV. Charges that weren't tried can be lower, as the film itself can trap further carriers. A bond is any contact within 0.45 Å of the covalent radii's sum that no third atom bridges at over 80°. Formation energies have the Fermi level at the method's own valence edge, and exchange atoms with fcc Cu. They leave out what the glass itself gained, where undoing the defect shows a gain. If the Cu held all the change, its formal valence would be the charge.", "charges_tried": ["+3", "+2", "+1", "0", "−1"], "sites": 6, "levels": [{"charges": "+3/+2", "above_valence_edge_in_hse06_ev": {"mean": 0.24, "standard_deviation": 0.12, "sites": 6}, "below_conduction_edge_in_hse06_ev": {"mean": 5.7, "standard_deviation": 0.16, "sites": 6}, "above_valence_edge_by_site_in_hse06_ev": [0.22, 0.16, 0.13, 0.46, 0.18, 0.27], "above_valence_edge_in_r2scan_ev": {"mean": -0.47, "standard_deviation": 0.14, "sites": 6}, "notes_on_hse06": ["At all 6 sites a carrier lies mainly on the film's atoms beyond the defect's first neighbours at charge +3, in a trap that the film has anyway or that the defect made."]}, {"charges": "+2/+1", "above_valence_edge_in_hse06_ev": {"mean": 1.49, "standard_deviation": 0.33, "sites": 6}, "below_conduction_edge_in_hse06_ev": {"mean": 4.45, "standard_deviation": 0.31, "sites": 6}, "above_valence_edge_by_site_in_hse06_ev": [1.55, 1.34, 2.07, 1.18, 1.22, 1.59], "above_valence_edge_in_r2scan_ev": {"mean": 0.72, "standard_deviation": 0.31, "sites": 6}}, {"charges": "+1/0", "above_valence_edge_in_hse06_ev": {"mean": 4.94, "standard_deviation": 0.37, "sites": 6}, "below_conduction_edge_in_hse06_ev": {"mean": 0.99, "standard_deviation": 0.33, "sites": 6}, "above_valence_edge_by_site_in_hse06_ev": [4.24, 5.31, 5.15, 4.95, 5.09, 4.93], "above_valence_edge_in_r2scan_ev": {"mean": 4.01, "standard_deviation": 0.37, "sites": 6}}, {"charges": "0/−1", "above_valence_edge_in_hse06_ev": {"mean": 4.04, "standard_deviation": 0.22, "sites": 6}, "below_conduction_edge_in_hse06_ev": {"mean": 1.9, "standard_deviation": 0.22, "sites": 6}, "above_valence_edge_by_site_in_hse06_ev": [4.06, 4.12, 4.1, 4.23, 3.61, 4.14], "above_valence_edge_in_r2scan_ev": {"mean": 3.12, "standard_deviation": 0.19, "sites": 6}}, {"charges": "+1/−1", "above_valence_edge_in_hse06_ev": {"mean": 4.49, "standard_deviation": 0.21, "sites": 6}, "below_conduction_edge_in_hse06_ev": {"mean": 1.44, "standard_deviation": 0.17, "sites": 6}, "above_valence_edge_by_site_in_hse06_ev": [4.15, 4.72, 4.62, 4.59, 4.35, 4.53], "above_valence_edge_in_r2scan_ev": {"mean": 3.57, "standard_deviation": 0.21, "sites": 6}}], "vertical_levels": [{"from_charge": "+2", "to_charge": "+1", "above_valence_edge_in_hse06_ev": {"mean": 2.97, "standard_deviation": 0.49, "sites": 6}, "below_conduction_edge_in_hse06_ev": {"mean": 2.97, "standard_deviation": 0.49, "sites": 6}, "above_valence_edge_by_site_in_hse06_ev": [3.46, 2.65, 3.64, 2.52, 2.5, 3.06]}, {"from_charge": "+1", "to_charge": "+2", "above_valence_edge_in_hse06_ev": {"mean": -0.08, "standard_deviation": 0.14, "sites": 6}, "below_conduction_edge_in_hse06_ev": {"mean": 6.02, "standard_deviation": 0.13, "sites": 6}, "above_valence_edge_by_site_in_hse06_ev": [-0.21, 0.16, -0.18, -0.11, 0.0, -0.13], "notes_on_hse06": ["At 5 of the 6 sites it lies within the valence band."]}, {"from_charge": "0", "to_charge": "+1", "above_valence_edge_in_hse06_ev": {"mean": 2.51, "standard_deviation": 0.42, "sites": 6}, "below_conduction_edge_in_hse06_ev": {"mean": 3.43, "standard_deviation": 0.37, "sites": 6}, "above_valence_edge_by_site_in_hse06_ev": [2.66, 2.87, 3.08, 2.26, 2.02, 2.19]}, {"from_charge": "0", "to_charge": "−1", "above_valence_edge_in_hse06_ev": {"mean": 5.54, "standard_deviation": 0.17, "sites": 6}, "below_conduction_edge_in_hse06_ev": {"mean": 0.4, "standard_deviation": 0.11, "sites": 6}, "above_valence_edge_by_site_in_hse06_ev": [5.48, 5.66, 5.77, 5.6, 5.36, 5.36]}, {"from_charge": "−1", "to_charge": "0", "above_valence_edge_in_hse06_ev": {"mean": 2.17, "standard_deviation": 0.66, "sites": 6}, "below_conduction_edge_in_hse06_ev": {"mean": 3.77, "standard_deviation": 0.7, "sites": 6}, "above_valence_edge_by_site_in_hse06_ev": [2.72, 2.3, 1.57, 2.25, 1.21, 2.94]}], "u_by_charge_in_hse06_ev": {"+1": {"mean": 3.45, "standard_deviation": 0.51, "sites": 6}, "0": {"mean": -0.9, "standard_deviation": 0.45, "sites": 6}}, "states_in_hse06": [{"charge": "+3", "sites_by_where_its_carriers_lie": {"some trapped elsewhere in the film": 6}, "sites_where_it_is_the_lowest_of_the_charges_tried_somewhere_in_the_gap": 6, "sites_by_unpaired_electrons": {"2": 6}, "sites_by_element_with_most_spin": {"O": 3, "Cu": 3}, "spin_on_the_added_Cu_where_the_state_has_unpaired_electrons": {"mean": 0.77, "standard_deviation": 0.03, "sites": 6}, "bonds_of_the_added_Cu": {"O": {"mean_number": 3.7, "mean_length_angstrom": 1.99}}, "formation_energy_in_r2scan_ev": {"mean": -1.55, "standard_deviation": 0.45, "sites": 6}}, {"charge": "+2", "sites_by_where_its_carriers_lie": {"on or beside the defect": 6}, "sites_where_it_is_the_lowest_of_the_charges_tried_somewhere_in_the_gap": 6, "sites_by_unpaired_electrons": {"1": 6}, "sites_by_element_with_most_spin": {"Cu": 6}, "spin_on_the_added_Cu_where_the_state_has_unpaired_electrons": {"mean": 0.77, "standard_deviation": 0.05, "sites": 6}, "bonds_of_the_added_Cu": {"O": {"mean_number": 3.5, "mean_length_angstrom": 1.97}}, "formation_energy_in_r2scan_ev": {"mean": -2.02, "standard_deviation": 0.5, "sites": 6}}, {"charge": "+1", "sites_by_where_its_carriers_lie": {"on or beside the defect": 6}, "sites_where_it_is_the_lowest_of_the_charges_tried_somewhere_in_the_gap": 6, "sites_by_unpaired_electrons": {"0": 6}, "bonds_of_the_added_Cu": {"O": {"mean_number": 2.3, "mean_length_angstrom": 2.01}}, "formation_energy_in_r2scan_ev": {"mean": -1.31, "standard_deviation": 0.41, "sites": 6}}, {"charge": "0", "sites_by_where_its_carriers_lie": {"on or beside the defect": 6}, "sites_where_it_is_the_lowest_of_the_charges_tried_somewhere_in_the_gap": 0, "sites_by_unpaired_electrons": {"1": 6}, "sites_by_element_with_most_spin": {"Cu": 6}, "spin_on_the_added_Cu_where_the_state_has_unpaired_electrons": {"mean": 0.46, "standard_deviation": 0.1, "sites": 6}, "bonds_of_the_added_Cu": {"O": {"mean_number": 1.7, "mean_length_angstrom": 2.09}, "Hf": {"mean_number": 1.2, "mean_length_angstrom": 3.04}}, "formation_energy_in_r2scan_ev": {"mean": 2.71, "standard_deviation": 0.17, "sites": 6}}, {"charge": "−1", "sites_by_where_its_carriers_lie": {"on or beside the defect": 6}, "sites_where_it_is_the_lowest_of_the_charges_tried_somewhere_in_the_gap": 6, "sites_by_unpaired_electrons": {"0": 6}, "bonds_of_the_added_Cu": {"Hf": {"mean_number": 1.5, "mean_length_angstrom": 2.78}, "O": {"mean_number": 1.2, "mean_length_angstrom": 2.04}, "Si": {"mean_number": 0.2, "mean_length_angstrom": 2.28}}, "formation_energy_in_r2scan_ev": {"mean": 5.83, "standard_deviation": 0.26, "sites": 6}}], "film": {"cells": 6, "atoms_in_a_cell": {"Hf": 18, "O": 72, "Si": 18}, "atoms_of_all_its_cells_by_number_of_bonds_in_r2scan": {"Hf": {"5": 20, "6": 59, "7": 25, "8": 4}, "O": {"2": 219, "3": 196, "4": 17}, "Si": {"4": 107, "5": 1}}, "density_in_r2scan_rvv10_g_per_cm3": 5.42, "static_dielectric_constant_in_r2scan": 9.19, "electronic_dielectric_constant_in_r2scan": 3.09, "gap_in_hse06_ev": 5.94, "gap_in_r2scan_ev": 4.77, "cells_found_to_trap_one_hole_stably_with_nothing_added_in_hse06": "6 of 6", "level_of_that_hole_above_valence_edge_in_hse06_ev": {"mean": 0.82, "standard_deviation": 0.19, "sites": 6}, "cells_found_to_trap_one_electron_stably_with_nothing_added_in_hse06": "6 of 6", "level_of_that_electron_above_valence_edge_in_hse06_ev": {"mean": 5.36, "standard_deviation": 0.13, "sites": 6}}, "run_times": ["a batch of r²SCAN relaxations in our DFT code, 199 runs (108 to 109 atoms): 13 to 987 s each on 16 vCPUs (AMD EPYC, Intel Xeon).", "a batch of HSE06 relaxations in our DFT code, 48 runs (108 to 109 atoms): 48 to 1,252 s each on 16 vCPUs (AMD EPYC, Intel Xeon).", "a batch of HSE06 single points in our DFT code, 6 runs (109 atoms): 331 to 2,907 s each on 16 vCPUs (AMD EPYC, Intel Xeon)."]}